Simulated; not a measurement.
{"formula": "PdAg5Au4", "space_group": "P4/mmm", "property": "orbital make-up of the electronic states", "method": {"name": "r²SCAN, with Löwdin's projections of the states", "program": "our DFT code", "known_error": "In our tests on 61 crystals, our DFT code and VASP agreed within 0.05 eV on a centre and 1 point on a share nine times in ten, but another choice of orbitals often changes a share by 10 to 60% of itself, and typically moves a centre by 0.1 eV, or by 0.3 for an early metal's d and 0.7 for a metal's p."}, "notes": ["Our DFT code projects the states on free atoms' orbitals, made orthogonal by Löwdin's method, and our own script averages over energy, so counts and shares are approximate.", "A shell's centre is the mean energy of the middle 80% of its filled states, over all its element's atoms, and its marks are the means around their 10% and 90% points. Its count includes its share of the bonds, so a formally empty shell has one too.", "Energies are from the Fermi level, and states are counted down to −12 eV. A shell may have gaps between its marks, so its centre is a mean and needn't be a level. Weight in a distant band can pull a mark far out, and the centre too.", "Densities of states are of both spins, and are converged to about 5%, except beside narrow peaks and in dips. Those at the Fermi level are averaged over about 0.1 eV, so beside a steep edge they take in its tail.", "These states are calculated without spin–orbit coupling, which would split Au 5d."], "caution": "Some of these results are doubtful; see the notes after them.", "structure": {"cell": {"a": 2.889, "c": 20.464}, "sites": [["Pd", "1a", 0, 0, 0], ["Ag", "1d", 0.5, 0.5, 0.5], ["Ag", "2h", 0.5, 0.5, 0.0944], ["Ag", "2h", 0.5, 0.5, 0.2969], ["Au", "2g", 0, 0, 0.1955], ["Au", "2g", 0, 0, 0.3984]], "relaxed_in": "r²SCAN", "starting_structure": "a calculated one from the Alexandria database"}, "values": {"filled_shells": {"Pd 4d": {"electrons_per_atom": 9.5, "centre_eV": -2.04, "lower_mark_eV": -4.4, "upper_mark_eV": -0.8}, "Ag 4d": {"electrons_per_atom": 9.9, "centre_eV": -4.57, "lower_mark_eV": -6.1, "upper_mark_eV": -2.9}, "Au 5d": {"electrons_per_atom": 9.8, "centre_eV": -4.34, "lower_mark_eV": -6.2, "upper_mark_eV": -2.6}}, "states_at_the_fermi_level_per_eV_per_atom": 0.28, "mean_states_per_eV_per_atom_in_ranges_from_the_fermi_level": {"−1.5 to 0 eV": 0.48, "−0.3 to 0 eV": 0.27, "0 to 0.3 eV": 0.28, "0 to 1.5 eV": 0.26}, "shares_at_the_fermi_level_percent": {"Pd 4d": 17, "Au 5d": 10, "Ag 4d": 8, "the rest": 65}, "states_at_the_fermi_level_per_eV_per_atom_of_its_element": {"Pd 4d": 0.48, "Ag 4d": 0.047, "Au 5d": 0.071}}, "ground_state": {"method": "r²SCAN", "program": "our DFT code", "energy_above_hull_meV_per_atom": 18, "magnetic_order": "none"}, "notes_on_the_results": {"notes": ["Within 1.5 eV of the Fermi level the density of states, per eV and atom and averaged over about 0.1 eV, is highest (0.82) at −1.00 eV. Within 1.5 eV of the Fermi level it is lowest (0.25) at +0.95 eV.", "The rest of the states lies in shells that aren't named, such as most elements' outer s, or in no orbital, as between the atoms. At the Fermi level it is so large that the named shells are a poor description. Most metals' empty p shells aren't projected on, so their neighbours' counts and shares take in part of that weight."]}, "run_times": {"this_property": ["Our DFT code, r²SCAN single point with density of states (10 atoms, 432 k-points, 2,116-point k-mesh for the density of states): 25 s on 16 vCPUs (AMD EPYC)."]}}